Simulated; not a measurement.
{"formula": "Mg4VPt5", "space_group": "P4/mmm", "property": "altermagnetism and spin splitting", "method": {"name": "r²SCAN", "program": "dft", "known_error": "Its classing of a given order agreed with a second analysis for all 137 antiferromagnets in our tests, so it is as sure as the calculated order and structure."}, "notes": ["In the calculated order, spins are opposed in half of the V–V pairs at 2.91 Å and in all at 4.12 Å. The real crystal's pattern can be another.", "The values leave out spin–orbit coupling.", "The remaining notes are on the crystal's structure and ground state.", "r²SCAN can give a metal moments that are too large, or that the real one lacks, and can choose the wrong order."], "values": {"is_altermagnet": false, "largest_spin_moment_within_a_sphere_μB": 1.69}, "structure": {"cell": {"a": 2.913, "c": 18.019}, "sites": [["Mg", "2g", 0, 0, 0.2011], ["Mg", "2g", 0, 0, 0.4003], ["V", "1a", 0, 0, 0], ["Pt", "1d", 0.5, 0.5, 0.5], ["Pt", "2h", 0.5, 0.5, 0.0969], ["Pt", "2h", 0.5, 0.5, 0.3005]], "relaxed_in": "r²SCAN", "starting_structure": "a calculated one from the Alexandria database"}, "ground_state": {"method": "r²SCAN", "program": "dft", "energy_above_hull_meV_per_atom": 31, "magnetic_order": "antiferromagnetic"}, "notes_on_the_results": {"notes": ["It isn't an altermagnet, since a translation takes one spin's atoms to the other's, which makes the two spins' bands the same at every k-point. None of the orders that were searched is one."]}}